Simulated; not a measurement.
{"formula": "Nb2CAs", "space_group": "P6_3/mmc", "property": "relaxed structure and ground state", "method": {"name": "r²SCAN+rVV10", "program": "dft", "in_general": "The crystal is relaxed with density functional theory in a plane-wave PAW code, using r²SCAN+rVV10, with spin. That is r²SCAN, a meta-GGA functional, with the nonlocal rVV10 term for dispersion forces. DFT starts from a learned potential's guess (PET-MAD or PET-OMat) where that lies near the starting structure, and from the starting structure too where the guess goes far. A few collinear magnetic orders are tried wherever a moment survives, and the relaxation keeps the starting symmetry unless such an order lowers it. All this is at 0 K, for perfectly ordered crystals, without zero-point energy, spin–orbit coupling or a Hubbard U."}, "values": {"volume_Å3_per_atom": 14.28, "density_g_per_cm3": 7.93, "formation_energy_eV_per_atom": -0.78, "cohesive_energy_eV_per_atom": 6.86, "band_gap_eV": 0.0, "magnetic_order": "none"}, "structure": {"cell": {"a": 3.334, "c": 11.866}, "sites": [["Nb", "4f", "1/3", "2/3", 0.5945], ["C", "2a", 0, 0, 0], ["As", "2c", "1/3", "2/3", 0.25]], "relaxed_in": "r²SCAN+rVV10", "starting_structure": "a calculated one from the Materials Project", "before_relaxation": {"space_group": "P6_3/mmc", "cell": {"a": 3.357, "c": 11.932}, "sites": [["Nb", "4f", "1/3", "2/3", 0.5947], ["C", "2a", 0, 0, 0], ["As", "2c", "1/3", "2/3", 0.25]]}}, "notes_on_the_results": {"notes": ["Relaxed Nb₂CAs: space group P6_3/mmc, 8 atoms in the primitive cell, 14.28 Å³ per atom, 7.93 g/cm³", "Neighbours: Nb has 3 C at 2.23 Å, 3 As at 2.67 Å and 9 Nb (3 at 2.96 and 6 at 3.33 Å) [NbC₃As₃ octahedron, angles 77 to 97°]. C has 6 Nb at 2.23 Å. As has 6 Nb at 2.67 Å.", "Formation energy: −0.780 eV per atom, from bcc Nb (space group Im-3m), graphite (space group P6_3/mmc) and grey As (space group R-3m).", "Magnetism: no moments. No lower state came from starting with parallel spins.", "Band gap (r²SCAN+rVV10): none, so it is a metal. The density of states at the Fermi level, averaged over about 0.1 eV, is 0.33 per eV per atom."]}, "run_times": {"this_calculation": ["r²SCAN+rVV10 single point, 5 runs (8 atoms): from 3 s (363 k-points, light settings) to 18 s (1,125 k-points) on 4 vCPUs, summing to 56 s.", "r²SCAN+rVV10 relaxation, 2 runs (8 atoms): 17 s (1,125 k-points, 4 steps) and 20 s (484 k-points, 5 steps) on 16 vCPUs.", "r²SCAN+rVV10 single point with band energies (8 atoms, 576 k-points, bands at 184 k-points): 10 s on 16 vCPUs (Intel Xeon).", "Together these used 16 vCPU-minutes."]}}